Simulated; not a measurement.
{"material": "amorphous SiO₂/largely crystalline HfO₂ with an oxide layer of 75% Pm and 25% Pb", "family": "dipole layers between amorphous silica and largely crystalline hafnia", "design": {"dopant": "Pm", "codopant": "Pb", "share": 25}, "added_cations_1e14_per_cm2": {"Pb": 1.81, "Pm": 5.44}, "method": "Learned potentials made this structure. NEP89 quenched the two films, and PET-MAD relaxed them, and then, with every mass set to 25 u, melted the middle of the stack at 5000 K, held it at 3200 K for 4.5 ps, cooled it to 1400 K in 9 ps and then to 100 K, and relaxed it. r²SCAN in our DFT code at 500 eV (PAW, Γ point, dipole correction) then relaxed it for up to 12 steps, towards 0.12 eV/Å. Atoms tagged 0 stayed where the potentials put them, and those tagged 2 moved as one body. The undoped stacks' and crystalline oxides' values were calculated beforehand in our DFT code, with the same PAW files. A threshold shift is the vacuum step of a blank, which is the same stack with a layer of HfO₂, less this stack's. The learned potential is poor for open 4f shells, so it melted La in place of Pm, and only the DFT relaxation tells the two apart. There Pm is trivalent, with its 4f electrons held in the core, so their levels are left out of the gap.", "check_against_measurements": "This method missed its check: for six elements, differences between mean shifts were 0.32 V off, where 0.25 was allowed and predicting no change gives 0.44. That supports a large change's direction, and not its size. The other quantities are unchecked. No measured shift was compared for Pb. No measured shift was compared for Pm.", "limits": "There is no silicon channel, gate metal or fixed charge, and the layer was put at the interface by hand. The potentials have no explicit long-range electrostatics. PET-MAD's energies favour large dipoles more than r²SCAN's do, so it probably exaggerates differences between layers. The slab's free faces can set its gap. The melt's height is fixed by an assumed volume for each oxide, which the added thickness mostly repeats.", "note": "This is one small glass. Its step scatters from glass to glass by 0.6 to 1.2 V, depending on the layer, so only the mean of many is a prediction. A state's shares are as our DFT code divides it among the atoms, and another division would give other shares.", "caution": "Some of these results are doubtful; see the notes after them.", "zero_of_the_shifts": "The blank only adds HfO₂ to HfO₂, which should shift nothing, yet its vacuum step lies 0.26 ± 0.05 V from that of the stack with no layer, for an unknown cause. So the zero of these shifts is unsure by about that much, and those from the blank were mostly more negative than the measured ones.", "threshold_shift_of_all_cells_V": {"mean": -0.621, "standard_error": 0.069, "cells": 128, "mean_from_the_stack_with_no_layer": -0.356}, "r2SCAN": {"vacuum_step_hafnia_less_silica_eV": -1.024, "slab_gap_eV": 4.004, "highest_filled_state_shares": {"Si": 0.02, "O": 0.94, "Hf": 0.01, "Pb": 0.01, "Pm": 0.02}, "lowest_empty_state_shares": {"Si": 0.0, "O": 0.46, "Hf": 0.34, "Pb": 0.19, "Pm": 0.01}, "threshold_shift_V": -0.67, "largest_force_left_eV_per_angstrom": 0.083, "dopants": {"Pb": {"effective_coordination_number": 4.0, "oxygen_bond_angstrom": 2.361, "share_of_its_oxygens_on_Si": 0.4, "share_of_its_oxygens_on_Hf": 0.6}, "Pm": {"effective_coordination_number": 4.66, "oxygen_bond_angstrom": 2.325, "share_of_its_oxygens_on_Si": 0.73, "share_of_its_oxygens_on_Hf": 0.32}}, "Si_O_Si_bridges": 39, "oxygens_on_one_Si": 18, "O_O_bonds": 0}, "structure_from_the_learned_potentials": {"cell_angstrom": [10.5, 10.5, 29.0], "elements": "Si O O O O O Si O O O O O Si Si O Si O O O Si O O O Si O Si Si Si O O Si Si O Si Si Si O O O Si Si O Si O O Si O O O O O Si O Si O O O O Si O Si O Si O O O O O O O O O O O O O O O Hf Hf O O O O O Hf Hf Hf Hf O O O O O O O Hf O Hf Hf O Hf O Hf Hf O O O O O Hf O O O O O O Hf O O O Hf O O Hf Hf O Hf O O Hf O Hf Hf O Hf O O O O O O Hf Hf Pb O O O Pm O O O O O Pm O Pm O O Pm Pm Pb Pm", "tags": "1101111100111111100001001000011101100010000010000010101010100010111001111112221212212121112122112122222122211121121221121211111222122122111222111111111111111111111", "positions_angstrom": [[9.876, 1.268, 11.57], [0.884, 3.742, 14.818], [5.498, 1.942, 7.576], [3.959, 9.856, 10.782], [10.318, 10.27, 11.77], [3.736, 7.468, 9.932], [2.502, 6.688, 9.215], [7.175, 7.856, 14.22], [8.62, 5.064, 6.476], [3.021, 6.167, 7.782], [4.27, 6.555, 15.109], [5.88, 0.928, 11.396], [4.881, 8.556, 10.35], [4.313, 0.916, 11.071], [3.526, 1.654, 12.295], [10.059, 2.962, 14.236], [5.742, 8.051, 11.589], [2.45, 4.68, 5.573], [6.457, 4.384, 7.805], [3.416, 8.642, 6.037], [3.221, 0.674, 7.216], [8.237, 5.762, 9.037], [1.993, 8.897, 6.833], [6.089, 3.212, 6.753], [3.366, 3.126, 14.459], [8.752, 9.887, 7.098], [2.376, 6.126, 6.267], [6.188, 8.374, 7.588], [5.011, 3.895, 5.75], [3.908, 1.689, 9.7], [1.518, 5.335, 11.613], [3.241, 7.754, 15.305], [9.232, 0.253, 5.798], [7.036, 1.105, 12.532], [2.282, 3.486, 15.66], [0.744, 7.982, 7.359], [3.233, 3.182, 7.568], [9.786, 8.64, 7.27], [1.174, 7.615, 8.906], [7.53, 5.58, 7.592], [8.826, 3.444, 6.377], [0.48, 1.343, 7.416], [0.002, 1.269, 5.856], [3.533, 9.895, 5.006], [2.197, 6.586, 12.395], [3.462, 3.5, 5.969], [7.404, 2.807, 5.906], [4.726, 8.61, 6.97], [8.807, 0.345, 8.417], [3.287, 2.171, 5.062], [0.917, 5.384, 20.017], [3.953, 1.818, 8.117], [7.504, 10.17, 13.166], [2.821, 0.724, 5.609], [2.109, 5.405, 10.082], [9.991, 2.781, 5.449], [3.523, 8.801, 14.024], [9.069, 2.975, 7.919], [3.449, 3.247, 12.812], [6.768, 6.92, 7.17], [9.789, 1.638, 8.476], [0.836, 6.633, 6.429], [7.336, 9.407, 14.659], [7.237, 9.408, 6.924], [1.671, 7.368, 15.148], [10.215, 1.926, 10.038], [10.368, 2.302, 12.756], [3.229, 7.18, 5.356], [1.272, 0.677, 5.095], [6.644, 2.134, 13.667], [10.408, 5.327, 11.51], [5.985, 8.726, 9.155], [0.957, 1.655, 20.011], [9.053, 3.479, 18.391], [8.943, 1.766, 20.351], [10.053, 5.318, 23.944], [1.996, 5.324, 23.984], [7.564, 3.575, 22.176], [2.436, 1.876, 18.604], [0.848, 0.068, 23.564], [1.052, 10.421, 17.943], [10.091, 3.567, 21.987], [1.998, 8.817, 23.984], [6.2, 5.593, 19.68], [4.798, 5.33, 23.925], [2.464, 8.77, 18.509], [3.429, 8.822, 22.449], [10.422, 3.497, 19.905], [2.404, 5.297, 18.536], [6.336, 0.447, 18.193], [4.8, 1.829, 23.927], [3.617, 8.883, 20.278], [10.09, 7.069, 21.988], [4.839, 7.074, 21.967], [0.974, 8.802, 19.955], [6.544, 3.536, 18.276], [8.681, 5.325, 22.472], [9.037, 0.369, 18.096], [8.681, 1.825, 22.471], [0.849, 7.07, 23.566], [7.566, 7.077, 22.176], [6.089, 0.078, 23.559], [4.798, 8.827, 23.923], [5.061, 0.129, 19.803], [0.85, 3.569, 23.566], [2.31, 0.07, 22.166], [4.838, 3.573, 21.971], [3.634, 0.155, 18.307], [8.916, 5.292, 20.347], [1.236, 3.545, 18.41], [6.091, 3.576, 23.559], [2.371, 2.079, 16.49], [8.982, 8.789, 20.19], [7.238, 5.327, 23.988], [3.697, 1.846, 20.291], [2.313, 3.573, 22.169], [10.054, 8.826, 23.943], [10.245, 10.458, 19.78], [3.696, 7.006, 18.414], [2.0, 1.819, 23.983], [1.177, 7.08, 18.109], [6.091, 7.077, 23.556], [6.06, 8.771, 19.662], [8.26, 1.63, 11.562], [4.939, 7.147, 19.936], [7.885, 5.104, 18.693], [6.214, 1.875, 20.228], [3.43, 1.822, 22.452], [7.241, 1.829, 23.994], [7.563, 0.079, 22.177], [5.073, 3.618, 19.83], [7.238, 8.828, 23.989], [3.429, 5.324, 22.451], [7.638, 1.865, 18.774], [2.31, 7.072, 22.164], [8.681, 8.828, 22.47], [3.689, 5.27, 20.325], [1.261, 10.306, 14.984], [3.739, 3.548, 18.388], [4.837, 0.075, 21.97], [10.058, 1.819, 23.94], [10.089, 0.066, 21.984], [10.279, 7.102, 19.71], [10.301, 0.212, 16.202], [6.733, 4.257, 14.189], [8.776, 9.596, 15.491], [4.717, 4.154, 12.472], [2.103, 3.923, 12.215], [10.413, 6.143, 15.495], [3.329, 8.77, 16.579], [9.026, 4.197, 14.199], [6.095, 9.996, 15.485], [9.945, 7.407, 13.668], [7.291, 5.471, 12.218], [3.864, 0.256, 15.506], [2.33, 4.879, 16.468], [4.603, 6.506, 12.891], [9.014, 6.568, 17.966], [9.687, 1.866, 15.359], [1.214, 8.812, 13.15], [8.58, 4.311, 10.732], [7.397, 9.015, 17.789], [8.187, 7.594, 12.22]]}, "structure_after_r2SCAN": {"cell_angstrom": [10.5, 10.5, 29.0], "elements": "Si O O O O O Si O O O O O Si Si O Si O O O Si O O O Si O Si Si Si O O Si Si O Si Si Si O O O Si Si O Si O O Si O O O O O Si O Si O O O O Si O Si O Si O O O O O O O O O O O O O O O Hf Hf O O O O O Hf Hf Hf Hf O O O O O O O Hf O Hf Hf O Hf O Hf Hf O O O O O Hf O O O O O O Hf O O O Hf O O Hf Hf O Hf O O Hf O Hf Hf O Hf O O O O O O Hf Hf Pb O O O Pm O O O O O Pm O Pm O O Pm Pm Pb Pm", "tags": "1101111100111111100001001000011101100010000010000010101010100010111001111112221212212121112122112122222122211121121221121211111222122122111222111111111111111111111", "positions_angstrom": [[9.792, 1.148, 11.456], [0.596, 3.509, 14.614], [5.498, 1.942, 7.576], [3.852, 9.742, 10.635], [10.433, 10.24, 11.754], [3.645, 7.28, 10.006], [2.403, 6.582, 9.207], [6.682, 7.72, 14.109], [8.62, 5.064, 6.476], [3.021, 6.167, 7.782], [4.016, 6.216, 14.787], [5.713, 0.865, 11.3], [4.782, 8.434, 10.308], [4.157, 0.793, 10.994], [3.315, 1.472, 12.204], [9.674, 2.83, 14.166], [5.592, 7.88, 11.553], [2.45, 4.68, 5.573], [6.457, 4.384, 7.805], [3.416, 8.642, 6.037], [3.221, 0.674, 7.216], [8.204, 5.717, 9.053], [1.993, 8.897, 6.833], [6.089, 3.212, 6.753], [3.124, 2.96, 14.28], [8.752, 9.887, 7.098], [2.376, 6.126, 6.267], [6.188, 8.374, 7.588], [5.011, 3.895, 5.75], [3.81, 1.662, 9.678], [1.272, 5.116, 11.439], [2.954, 7.373, 15.033], [9.232, 0.253, 5.798], [7.006, 0.904, 12.264], [1.983, 3.197, 15.429], [0.744, 7.982, 7.359], [3.233, 3.182, 7.568], [9.786, 8.64, 7.27], [1.142, 7.594, 8.905], [7.53, 5.58, 7.592], [8.826, 3.444, 6.377], [0.48, 1.343, 7.416], [0.002, 1.269, 5.856], [3.533, 9.895, 5.006], [1.944, 6.38, 12.201], [3.462, 3.5, 5.969], [7.404, 2.807, 5.906], [4.726, 8.61, 6.97], [8.807, 0.345, 8.417], [3.287, 2.171, 5.062], [0.462, 4.98, 19.717], [3.953, 1.818, 8.117], [7.311, 9.927, 12.901], [2.821, 0.724, 5.609], [1.898, 5.242, 9.918], [9.991, 2.781, 5.449], [3.146, 8.472, 13.778], [9.069, 2.975, 7.919], [3.193, 3.078, 12.647], [6.768, 6.92, 7.17], [9.789, 1.638, 8.476], [0.836, 6.633, 6.429], [6.854, 9.304, 14.401], [7.237, 9.408, 6.924], [1.405, 6.972, 14.91], [10.239, 1.924, 10.013], [9.88, 2.305, 12.625], [3.229, 7.18, 5.356], [1.272, 0.677, 5.095], [6.965, 2.063, 13.338], [10.17, 5.146, 11.381], [5.923, 8.64, 9.158], [0.515, 1.268, 19.729], [8.61, 3.042, 18.053], [8.49, 1.356, 20.033], [9.593, 4.889, 23.608], [1.536, 4.895, 23.647], [7.104, 3.147, 21.839], [1.989, 1.46, 18.303], [0.388, -0.361, 23.228], [0.672, 10.085, 17.688], [9.63, 3.138, 21.65], [1.537, 8.388, 23.647], [5.757, 5.17, 19.295], [4.337, 4.901, 23.589], [2.041, 8.36, 18.179], [2.968, 8.394, 22.112], [9.957, 3.085, 19.573], [1.988, 4.879, 18.288], [5.957, -0.052, 17.892], [4.339, 1.4, 23.59], [3.169, 8.483, 19.933], [9.63, 6.641, 21.651], [4.378, 6.646, 21.63], [0.529, 8.37, 19.624], [6.098, 3.083, 17.947], [8.221, 4.896, 22.135], [8.662, -0.029, 17.833], [8.22, 1.397, 22.134], [0.388, 6.641, 23.229], [7.106, 6.648, 21.839], [5.628, -0.351, 23.222], [4.337, 8.398, 23.586], [4.629, -0.302, 19.458], [0.389, 3.14, 23.229], [1.85, -0.359, 21.829], [4.377, 3.144, 21.634], [3.232, -0.223, 17.944], [8.435, 4.867, 19.982], [0.79, 3.138, 18.097], [5.63, 3.148, 23.222], [2.022, 1.741, 16.179], [8.523, 8.358, 19.811], [6.777, 4.898, 23.652], [3.251, 1.406, 19.968], [1.852, 3.144, 21.832], [9.593, 8.397, 23.606], [9.85, 10.064, 19.485], [3.222, 6.589, 18.135], [1.539, 1.39, 23.647], [0.707, 6.68, 17.752], [5.63, 6.648, 23.219], [5.625, 8.334, 19.383], [8.171, 1.196, 11.147], [4.514, 6.716, 19.612], [7.444, 4.664, 18.297], [5.77, 1.441, 19.899], [2.969, 1.393, 22.115], [6.78, 1.4, 23.657], [7.102, -0.35, 21.84], [4.653, 3.194, 19.505], [6.777, 8.4, 23.653], [2.968, 4.896, 22.114], [7.191, 1.426, 18.449], [1.849, 6.644, 21.827], [8.22, 8.399, 22.133], [3.265, 4.847, 20.017], [0.848, 9.9, 14.827], [3.301, 3.134, 18.107], [4.376, -0.353, 21.633], [9.597, 1.39, 23.603], [9.628, -0.363, 21.648], [9.836, 6.678, 19.369], [9.868, -0.07, 15.971], [6.428, 4.053, 14.012], [8.214, 9.492, 15.335], [4.43, 4.02, 12.278], [1.829, 3.688, 12.019], [10.15, 5.827, 15.45], [3.05, 8.361, 16.328], [8.73, 4.122, 14.393], [5.555, 10.056, 14.949], [9.574, 7.193, 13.68], [7.097, 5.199, 12.085], [3.348, -0.137, 15.309], [2.028, 4.565, 16.27], [4.268, 6.332, 12.601], [8.629, 6.102, 17.582], [9.394, 1.645, 15.218], [0.855, 8.441, 13.066], [8.414, 4.139, 10.608], [7.111, 8.525, 17.602], [7.845, 7.302, 12.283]]}, "notes_on_the_results": {"known_limit": "Where our DFT code holds a lanthanide's 4f shell in the core, it uses pslibrary's PAW files with an added f projector. That projector was set by agreement with VASP, so a repeat in VASP isn't wholly independent. "}, "run_times": ["melt and quench of 2 cells with the learned potential PET-MAD, 64 runs (163 atoms): 2,333 to 4,987 s each on 4 vCPUs (AMD EPYC, Intel Xeon).", "r²SCAN relaxation in our DFT code, 128 runs (163 atoms): 156 to 1,598 s each on 16 vCPUs (AMD EPYC, Intel Xeon).", "HSE06 single point in our DFT code, 4 runs (163 atoms): 1,265 to 1,348 s each on 16 vCPUs (AMD EPYC, Intel Xeon)."]}